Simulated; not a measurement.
{"material": "amorphous Sn₄₄Si₂₉Zn₁₅In₁₂ oxide", "nominal_atomic_percent": {"In": 4.3, "O": 64.16, "Si": 10.39, "Sn": 15.77, "Zn": 5.38}, "how_its_cells_were_made": "The learned potential PET-MAD-S 1.6 cooled 6 melts of about 100 atoms (starting temperature 3700 to 3800 K) at 82 to 85 K/ps, with its pressure corrected to DFT's, to 45% of their starting temperature, and then to 300 K in a few ps. VASP, in r²SCAN+rVV10 without spin, then relaxed each glass's atoms and volume at 0 K. Springs kept the hot anions from pairing. So fast a quench leaves more disorder than a real glass has, and the composition may really crystallise or unmix.", "cell": "Number 1 of 6. One cell's values scatter about the glass's.", "atoms_in_the_cell": {"In": 4, "O": 63, "Si": 10, "Sn": 16, "Zn": 5}, "structure": {"method": "A learned potential's quench, last relaxed in r²SCAN+rVV10 by our DFT code.", "cubic_cell_side_angstrom": 10.687, "positions_angstrom": {"In": [[3.75, 8.42, 5.05], [6.41, 1.17, 2.93], [3.41, 6.45, 8.04], [8.86, 2.5, 0.02]], "O": [[8.73, 4.11, 9.36], [3.18, 10.67, 9.63], [8.33, 1.03, 9.39], [7.17, 3.83, 0.82], [0.01, 1.53, 0.46], [0.27, 10.0, 5.71], [5.82, 1.88, 9.46], [5.44, 5.03, 4.93], [1.03, 7.6, 1.61], [10.08, 9.15, 3.27], [3.18, 2.48, 10.54], [3.58, 1.92, 7.51], [2.87, 5.93, 0.67], [7.48, 5.78, 8.02], [8.94, 6.81, 0.14], [6.47, 7.23, 9.91], [0.07, 7.42, 5.26], [5.96, 3.13, 7.26], [8.04, 5.03, 5.49], [3.5, 6.51, 5.81], [3.14, 9.77, 6.77], [2.94, 3.94, 5.24], [7.35, 2.98, 3.47], [7.48, 7.9, 5.97], [8.27, 0.4, 6.51], [6.2, 9.23, 1.6], [9.44, 9.33, 0.72], [0.89, 7.03, 9.8], [5.56, 7.82, 3.97], [7.83, 7.87, 3.17], [5.22, 4.91, 9.51], [5.68, 0.03, 7.16], [3.46, 5.84, 3.33], [5.56, 1.9, 4.82], [4.45, 10.19, 4.39], [1.66, 7.52, 7.31], [4.29, 3.96, 1.81], [8.19, 9.08, 8.94], [0.12, 5.26, 6.95], [8.16, 0.92, 1.51], [4.85, 1.44, 1.63], [5.64, 9.73, 9.92], [0.27, 2.8, 5.76], [7.08, 10.17, 3.87], [5.27, 6.39, 1.4], [1.87, 8.77, 3.81], [0.5, 9.88, 9.07], [1.34, 10.23, 1.54], [2.42, 2.08, 2.39], [10.41, 1.26, 3.62], [9.73, 7.46, 7.72], [8.36, 2.83, 6.69], [0.47, 5.11, 0.9], [5.18, 7.92, 7.39], [2.93, 4.42, 8.07], [0.89, 2.1, 8.4], [0.94, 4.24, 3.37], [9.9, 6.13, 3.01], [3.51, 8.64, 1.69], [2.33, 1.4, 5.35], [7.27, 5.48, 2.84], [9.33, 3.76, 2.03], [3.64, 7.92, 9.52]], "Si": [[3.98, 5.54, 1.81], [6.52, 8.85, 3.12], [3.77, 5.24, 4.82], [10.55, 4.81, 2.37], [0.26, 6.89, 6.81], [0.34, 8.86, 4.57], [7.74, 4.08, 2.34], [2.01, 8.88, 2.11], [3.61, 2.53, 1.45], [1.35, 6.4, 0.49]], "Sn": [[7.15, 1.46, 7.87], [4.49, 3.23, 8.8], [7.12, 5.34, 10.05], [9.98, 8.28, 9.57], [7.13, 7.73, 7.97], [1.33, 2.44, 3.99], [4.33, 9.53, 8.37], [7.05, 6.49, 4.55], [1.43, 0.9, 9.86], [4.98, 8.07, 0.38], [4.17, 0.83, 5.83], [9.37, 7.65, 1.92], [10.12, 0.22, 1.96], [8.98, 4.6, 7.36], [6.7, 3.45, 5.43], [1.92, 2.98, 6.91]], "Zn": [[4.79, 0.68, 10.57], [1.26, 9.56, 7.33], [9.88, 1.13, 5.76], [7.14, 9.81, 5.77], [7.64, 10.22, 10.52]]}}, "density": {"method": "The volume that VASP's r²SCAN+rVV10 gave after the learned potential's quench.", "known_error": "It was 4% from the measured density (root mean square) in 45 oxide glasses and dense films.", "g_per_cm3": 5.41}, "thermal_conductivity": {"method": "Calculated by the harmonic theory of Allen and Feldman, in r²SCAN+rVV10 without spin, by our plane-wave PAW DFT code. That relaxed the cell's atoms again at its volume, to 0.003 eV/Å, and found its force constants by perturbation theory, at 500 eV and Γ. They were interpolated to 4×4×4 wavevectors, with the long-ranged forces of the Born charges. A mode's diffusivity sums its couplings to the others by the heat flux, and we gave that sum's delta function a Gaussian's standard deviation of 1.2 meV, which is four spacings of the lower half of the modes. The modes have Bose–Einstein statistics, and the structure is frozen at every temperature. Anharmonicity, the long free paths of sound waves, any electrons' heat and a film's interfaces are left out.", "known_error": "It usually reads low, and it failed its check on films. For about 55 bulk oxide glasses at room temperature, it gave a median 0.8 of the measured value, and 0.65 to 1.1 for eight in ten. About a quarter of those were measured as diffusivities, which we multiplied by our own heat capacities. For 19 oxide and nitride films the median was 0.8 too, but that range was 0.5 to 1.6, and it predicted the changes between one laboratory's films no better than assuming none. In–Zn and In–Ga–Zn oxides read 0.45 to 0.75, and no oxide of Hf or Zr could be checked. Other temperatures are nearly unchecked, and the cold values can be much lower still, as Si₃N₄'s was at 100 K.", "cautions": ["Some of these results are doubtful; see the notes after them."], "at_300_k_w_per_m_k": 0.764, "along_x_y_and_z_at_300_k_w_per_m_k": [0.683, 0.806, 0.803], "by_temperature_w_per_m_k": {"100 K": 0.436, "150 K": 0.569, "200 K": 0.659, "250 K": 0.721, "300 K": 0.764, "400 K": 0.818, "500 K": 0.848, "600 K": 0.867}, "notes_on_the_results": {"cautions": ["In this cell, some interpolated modes away from Γ are imaginary, and are left out.", "In this cell, halving or doubling the Gaussian changes the value at 100 K by 10%."]}}, "dielectric_response": {"method": "Perturbation theory in r²SCAN+rVV10 by our DFT code, on a shifted 2×2×2 mesh, with the ions' part from the harmonic modes at Γ. One soft mode can dominate that part in a cell.", "known_error": "These weren't themselves checked against measurements. In 356 oxide cells both constants were a median 2% above those of a method in VASP, whose static constant erred by about 25% against measured oxides. That one was 1.6 to 1.8 times too high for five of nine films with much La or Zr, and only 0.4 to 0.6 of the four highest measured constants, those of Nb₂O₅, SrTa₂O₆, LaLuO₃ and a bismuth borate.", "electronic_dielectric_constant": 3.68, "static_dielectric_constant": 13.5, "mean_born_charges_e": {"In": 3.4, "O": -1.94, "Si": 3.38, "Sn": 3.99, "Zn": 2.19}}, "run_times": ["r²SCAN+rVV10 relaxation, perturbation theory with a field and Allen–Feldman sums in our DFT code (98 atoms): 682 s on 16 vCPUs (AMD EPYC)."]}